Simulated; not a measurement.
{"formula": "SnGeO3", "space_group": "R-3", "property": "quasiparticle band gap", "method": {"name": "G₀W₀ from r²SCAN, without phonons or spin–orbit coupling, but for the values that name the coupling", "program": "dft", "known_error": "In our tests on 25 oxides such as SnO₂, CaO and LaAlO₃, G₀W₀ from r²SCAN missed 12 measured band gaps by 0.4 eV on average, either way, and lay 0.3 above 13 edges of absorption."}, "notes": ["For the gap with spin–orbit coupling, each band edge is moved as the coupling moves it in r²SCAN.", "Excitons absorb light below this gap: by some tens of meV in a covalent semiconductor, by up to several tenths of an eV in an oxide, and by 1 to 4 eV where molecular ions or separate groups, such as NO₂⁻ or VO₄³⁻, hold them.", "The DFT code gives the quasiparticle levels, and our own scripts extrapolate them in plane waves and k-points and interpolate them onto a denser mesh of k-points.", "Coordinates of k are in the reciprocal axes of the conventional cell."], "caution": "The crystal's structure or ground state is in some doubt; see the notes after the results.", "values": {"band_gap_eV": 3.63, "gap_type": "indirect", "valence_top_at": "Γ", "conduction_bottom_at": "near k = (0.33, 0.29, 0.33)", "least_direct_gap_eV": 4.68, "least_direct_gap_at": "near k = (0.27, 0.25, 0.75)", "numerical_error_eV": 0.09, "quasiparticle_weight_at_valence_top": 0.8, "quasiparticle_weight_at_conduction_bottom": 0.82, "gap_between_the_same_states_in_r²SCAN_eV": 2.33, "gap_between_the_same_states_with_bare_exchange_eV": 7.6, "band_gap_with_spin_orbit_eV": 3.62, "conduction_bottom_with_spin_orbit_at": "near k = (0.33, 0.28, 0.4)", "least_direct_gap_with_spin_orbit_eV": 4.67}, "structure": {"cell": {"a": 4.924, "c": 20.861}, "sites": [["Sn", "6c", 0, 0, 0.1055], ["Ge", "6c", 0, 0, 0.3332], ["O", "18f", 0.0005, 0.3638, 0.0499]], "relaxed_in": "r²SCAN+rVV10", "starting_structure": "a calculated one from the Open Quantum Materials Database"}, "ground_state": {"method": "r²SCAN+rVV10", "program": "dft", "energy_above_hull_meV_per_atom": 22, "band_gap_eV": 2.24, "band_gap_with_spin_orbit_eV": 2.23, "magnetic_order": "none"}, "notes_on_the_results": {"notes": ["G₀W₀ starts from r²SCAN without rVV10, whose gap on this structure is 2.33 eV.", "On 49 k-points, with the screening and the empty bands cut off at 100 eV, G₀W₀'s gap is an unconverged 3.26 eV. Extrapolating the mesh, from 32 and 49 points, changes that by −0.02 eV. Extrapolating the basis, by runs with harder PAW files and cutoffs of up to 260 eV on a coarser mesh, and by a remainder that is fitted to higher cutoffs in small cells, changes it by +0.39 eV. An edge lies between the mesh's points, where the correction is interpolated. The numerical error is about ±0.09 eV, mostly from the basis.", "Spin–orbit coupling changes r²SCAN's gap by under 0.02 eV.", "The remaining notes are on the crystal's structure and ground state.", "Only estimates put some other structures of this formula higher, so one may still be lower. They rest partly on a stored DFT result in the DFT code's r²SCAN, shifted by a fit to the scale of the DFT code's r²SCAN+rVV10, and partly on structures that a learned potential relaxed, and DFT didn't."]}, "run_times": {"this_property": ["G₀W₀@r²SCAN quasiparticle energies with their ground state, 5 runs (10 atoms): from 5 s (4 k-points, 378 bands, 100 eV screening cutoff) to 33 s (4 k-points, 1,444 bands, 260 eV screening cutoff) on 4 vCPUs (AMD EPYC), summing to 71 s.", "G₀W₀@r²SCAN quasiparticle energies with their ground state (10 atoms, 49 k-points, 378 bands, 100 eV screening cutoff): 10 s on 16 vCPUs (Intel Xeon).", "r²SCAN+rVV10 single point with band energies (10 atoms, 81 k-points, bands at 12 k-points): 5 s on 4 vCPUs (Intel Xeon 6975P-C).", "r²SCAN single point (10 atoms, 81 k-points): 12 s on 4 vCPUs (AMD EPYC 7R43).", "r²SCAN single point (10 atoms, 320 k-points): 3 s on one H100 GPU.", "r²SCAN single point with band energies, 4 runs (10 atoms, 81 k-points): from 5 s (bands at 3 k-points) to 18 s (bands at 69 k-points) on 4 vCPUs, summing to 39 s.", "r²SCAN+SOC single point with band energies (10 atoms, 81 k-points, with a search for the band edges over many further k-points): 10 s on 16 vCPUs (AMD EPYC).", "r²SCAN+rVV10 single point with band energies (10 atoms, 81 k-points, bands at 3 k-points): 7 s on 4 vCPUs (AMD EPYC).", "Together these used 14 vCPU-minutes and 3 s of an H100."]}}